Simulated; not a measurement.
{"formula": "Ba4GaAl3", "space_group": "Pmm2", "property": "orbital make-up of the electronic states", "method": {"name": "r²SCAN, with Löwdin's projections of the states", "program": "our DFT code", "known_error": "In our tests on 61 crystals, our DFT code and VASP agreed within 0.05 eV on a centre and 1 point on a share nine times in ten, but another choice of orbitals often changes a share by 10 to 60% of itself, and typically moves a centre by 0.1 eV, or by 0.3 for an early metal's d and 0.7 for a metal's p."}, "notes": ["Our DFT code projects the states on free atoms' orbitals, made orthogonal by Löwdin's method, and our own script averages over energy, so counts and shares are approximate.", "A shell's centre is the mean energy of the middle 80% of its filled states, over all its element's atoms, and its marks are the means around their 10% and 90% points. Its count includes its share of the bonds, so a formally empty shell has one too.", "Energies are from the Fermi level, and states are counted down to −17 eV. A shell may have gaps between its marks, so its centre is a mean and needn't be a level. Weight in a distant band can pull a mark far out, and the centre too.", "Densities of states are of both spins, and are converged to about 5%, except beside narrow peaks and in dips. Those at the Fermi level are averaged over about 0.1 eV, so beside a steep edge they take in its tail.", "The rest of the states lies in shells that aren't named, such as most elements' outer s, or in no orbital, as between the atoms. Most metals' empty p shells aren't projected on, so their neighbours' counts and shares take in part of that weight.", "The empty d shell of Ba is projected on for the shares, and not for the counts.", "The d shell of Ba is wide enough to take in part of the neighbours' states, so its weight at the Fermi level can be too high.", "These states are calculated without spin–orbit coupling, which would split Ba 5p."], "caution": "The crystal's structure or ground state is in some doubt; see the notes after the results.", "values": {"filled_shells": {"Ba 5p": {"electrons_per_atom": 6.0, "centre_eV": -14.15, "lower_mark_eV": -14.4, "upper_mark_eV": -14.0}, "Ga 4s": {"electrons_per_atom": 1.4, "centre_eV": -5.96, "lower_mark_eV": -7.1, "upper_mark_eV": -2.9}, "Ga 4p": {"electrons_per_atom": 3.0, "centre_eV": -1.49, "lower_mark_eV": -5.3, "upper_mark_eV": -0.2}, "Al 3p": {"electrons_per_atom": 2.8, "centre_eV": -1.48, "lower_mark_eV": -5.7, "upper_mark_eV": -0.2}}, "states_at_the_fermi_level_per_eV_per_atom": 0.8, "mean_states_per_eV_per_atom_in_ranges_from_the_fermi_level": {"−1.5 to 0 eV": 0.81, "−0.3 to 0 eV": 0.95, "0 to 0.3 eV": 0.89, "0 to 1.5 eV": 0.86}, "shares_at_the_fermi_level_percent": {"Ba 5d": 46, "Al 3p": 33, "Ga 4p": 11, "the rest": 10}, "states_at_the_fermi_level_per_eV_per_atom_of_its_element": {"Ba 5d": 0.74, "Ga 4s": 0.024, "Ga 4p": 0.72, "Al 3p": 0.7}}, "structure": {"cell": {"a": 4.629, "b": 5.304, "c": 12.134}, "sites": [["Ba", "1a", 0, 0, 0], ["Ba", "1b", 0, 0.5, 0.491], ["Ba", "1c", 0.5, 0, 0.7072], ["Ba", "1d", 0.5, 0.5, 0.2081], ["Ga", "1a", 0, 0, 0.2978], ["Al", "1b", 0, 0.5, 0.7996], ["Al", "1c", 0.5, 0, 0.3986], ["Al", "1d", 0.5, 0.5, 0.906]], "relaxed_in": "r²SCAN", "starting_structure": "a calculated one from the Alexandria database"}, "ground_state": {"method": "r²SCAN", "program": "our DFT code", "energy_above_hull_meV_per_atom": 63, "magnetic_order": "ferromagnetic"}, "notes_on_the_results": {"notes": ["Within 1.5 eV of the Fermi level the density of states, per eV and atom and averaged over about 0.1 eV, is highest (1.06) at +0.95 eV. Within 1.5 eV of the Fermi level it is lowest (0.58) at −0.50 eV.", "The remaining notes are on the crystal's structure and ground state.", "DFT often gives a metal weak moments that the real one lacks, so this one's may not be real."]}, "run_times": {"this_property": ["Our DFT code, r²SCAN single point with density of states, 2 runs (8 atoms, 168 k-points, 1,092-point k-mesh for the density of states, spin-polarised): 92 s to 2.8 min each on 16 vCPUs.", "Of these, the runs added for the analysis of the shells (methods run: r²SCAN) used 25 vCPU-minutes.", "Of these, the runs added for the analysis of the Fermi level (methods run: r²SCAN) used 44 vCPU-minutes.", "A calculation may also rest on runs that weren't added for it."]}}